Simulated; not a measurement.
{"formula": "Ba2Rh3IrSn4", "space_group": "P-4m2", "property": "Mössbauer parameters", "of": {"nucleus": "193Ir"}, "method": {"name": "r²SCAN", "program": "dft", "known_error": "These runs use's own PAW data, which differ from the ground state's."}, "notes": ["Spin–orbit coupling is left out, which can move the gradients at and beside Ir and Sn. In our tests it moved some heavy elements' by next to nothing, and Bi's in Bi₂Se₃ by over half."], "values": {"sites": {"Ir": {"isomer_shift_mm_per_s": -0.42, "quadrupole_splitting_mm_per_s": 0.97, "Vzz_1e21_V_per_m2": 6.3, "asymmetry": 0, "Vzz_axis": "along c"}}}, "structure": {"cell": {"a": 4.604, "c": 10.995}, "sites": [["Ba", "2g", 0, 0.5, 0.2458], ["Rh", "1a", 0, 0, 0], ["Rh", "2g", 0, 0.5, 0.6268], ["Ir", "1b", 0.5, 0.5, 0], ["Sn", "1c", 0.5, 0.5, 0.5], ["Sn", "1d", 0, 0, 0.5], ["Sn", "2g", 0, 0.5, 0.8776]], "relaxed_in": "r²SCAN", "starting_structure": "a calculated one from the Alexandria database"}, "ground_state": {"method": "r²SCAN", "program": "dft", "energy_above_hull_meV_per_atom": 23, "magnetic_order": "none"}, "notes_on_the_results": {"notes": ["The parameters are for atoms at rest. Velocities are for the γ ray of 73 keV. The splitting has the sign of eQVzz, for the ground level's tabulated quadrupole moment Q of +751 mb (Stone, IAEA, INDC(NDS)-0833, 2021).", "By Löwdin's projections in the DFT code, Ir's d orbitals hold 8.18 electrons, and dxy + dx²−y² − (dxz + dyz)/2 − dz² is −0.21, with z along the axis of Vzz. These counts move charge from anions to cations, so they compare only between sites with like neighbours, and to about 0.03 electron. A positive imbalance makes Vzz more positive, but uneven p orbitals, which aren't counted, often outweigh it.", "The isomer shift is against Ir metal, from the density at the nucleus by a straight line that is fitted to the measured shifts of 7 sites. So few sites make the known error itself unsure, and five of them are complex ions, which we calculated in salts of our own choice."]}, "run_times": {"this_property": ["r²SCAN single point with electric field gradients (10 atoms, 1,620 k-points): 2.5 min on 4 vCPUs (Intel Xeon).", "r²SCAN single point with electric field gradients on a coarser k-mesh as a check (10 atoms, 784 k-points): 37 s on 4 vCPUs (Intel Xeon).", "r²SCAN single point (10 atoms, 384 k-points): 55 s on 4 vCPUs (AMD EPYC).", "Together these used 16 vCPU-minutes."]}}